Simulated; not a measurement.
{"formula": "CoCu14In", "space_group": "Amm2", "property": "orbital make-up of the electronic states", "method": {"name": "r²SCAN, with Löwdin's projections of the states", "program": "our DFT code", "known_error": "In our tests on 61 crystals, our DFT code and VASP agreed within 0.05 eV on a centre and 1 point on a share nine times in ten, but another choice of orbitals often changes a share by 10 to 60% of itself, and typically moves a centre by 0.1 eV, or by 0.3 for an early metal's d and 0.7 for a metal's p."}, "notes": ["Our DFT code projects the states on free atoms' orbitals, made orthogonal by Löwdin's method, and our own script averages over energy, so counts and shares are approximate.", "A shell's centre is the mean energy of the middle 80% of its filled states, over all its element's atoms, and its marks are the means around their 10% and 90% points. Its count includes its share of the bonds, so a formally empty shell has one too.", "Energies are from the Fermi level, and states are counted down to −12 eV, or −17 for In 5s and In 5p. A shell may have gaps between its marks, so its centre is a mean and needn't be a level. Weight in a distant band can pull a mark far out, and the centre too.", "Densities of states are of both spins, and are converged to about 5%, except beside narrow peaks and in dips. Those at the Fermi level are averaged over about 0.1 eV, so beside a steep edge they take in its tail.", "These states are calculated without spin–orbit coupling, which would split In 5p.", "The remaining notes are on the crystal's structure and ground state.", "r²SCAN puts the magnetic metals Cr, Fe and Co too low in energy beside many of their compounds, so one that has been made can seem unstable, most of all where that element is among its competing phases.", "r²SCAN can give a metal moments that are too large, or that the real one lacks, and can choose the wrong order."], "caution": "Some of these results are doubtful; see the notes after them.", "values": {"filled_shells": {"Co 3d": {"electrons_per_atom": 7.9, "centre_eV": -2.02, "lower_mark_eV": -4.1, "upper_mark_eV": -0.5}, "Cu 3d": {"electrons_per_atom": 9.8, "centre_eV": -2.99, "lower_mark_eV": -4.5, "upper_mark_eV": -1.8}, "In 5s": {"electrons_per_atom": 1.3, "centre_eV": -6.86, "lower_mark_eV": -9.5, "upper_mark_eV": -1.2}, "In 5p": {"electrons_per_atom": 2.9, "centre_eV": -4.18, "lower_mark_eV": -7.1, "upper_mark_eV": -0.7}}, "states_at_the_fermi_level_per_eV_per_atom": 0.31, "mean_states_per_eV_per_atom_in_ranges_from_the_fermi_level": {"−1.5 to 0 eV": 0.51, "−0.3 to 0 eV": 0.39, "0 to 0.3 eV": 0.29, "0 to 1.5 eV": 0.3}, "shares_at_the_fermi_level_percent": {"Cu 3d": 27, "Co 3d": 18, "In 5p": 7, "In 5s": 2, "the rest": 47}, "states_at_the_fermi_level_per_eV_per_atom_of_its_element": {"Co 3d": 0.86, "Cu 3d": 0.093, "In 5s": 0.085, "In 5p": 0.34}}, "structure": {"cell": {"a": 8.409, "b": 5.149, "c": 8.887}, "sites": [["Co", "2a", 0, 0, 0], ["Cu", "2b", 0.5, 0, 0.1584], ["Cu", "2b", 0.5, 0, 0.6579], ["Cu", "4c", 0.2507, 0, 0.8253], ["Cu", "4c", 0.2575, 0, 0.3217], ["Cu", "4d", 0, 0.2495, 0.246], ["Cu", "4e", 0.5, 0.2505, 0.4074], ["Cu", "8f", 0.2586, 0.2438, 0.0763], ["In", "2a", 0, 0, 0.4962]], "relaxed_in": "r²SCAN", "starting_structure": "a guess, made by putting other elements into a known structure and scaling its cell"}, "ground_state": {"method": "r²SCAN", "program": "our DFT code", "energy_above_hull_meV_per_atom": 70, "magnetic_order": "antiferromagnetic"}, "notes_on_the_results": {"notes": ["Within 1.5 eV of the Fermi level the density of states, per eV and atom and averaged over about 0.1 eV, is highest (0.95) at the lower end of that range. Within 1.5 eV of the Fermi level it is lowest (0.26) at the upper end of that range.", "The rest of the states lies in shells that aren't named, such as most elements' outer s, or in no orbital, as between the atoms. At the Fermi level it is so large that the named shells are a poor description. Most metals' empty p shells aren't projected on, so their neighbours' counts and shares take in part of that weight."]}, "run_times": {"this_property": ["Our DFT code, r²SCAN single point with density of states (32 atoms, 192 k-points, 900-point k-mesh for the density of states, spin-polarised): 28 min on 16 vCPUs (Intel Xeon)."]}}